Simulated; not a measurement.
{"formula": "ZnIn2TiO6", "space_group": "R3", "property": "Pockels effect", "method": {"name": "r²SCAN perturbation theory for χ⁽²⁾, the Raman tensors, the Born charges and the vibrations at Γ, in a clamped cell at 0 K and at low optical frequency", "program": "The DFT code, with our own scripts for combining those by Veithen, Gonze and Ghosez's formula", "known_error": "In our tests on ten bulk crystals with gaps over 1.5 eV in r²SCAN, a main entry was typically 16% from the measured one and 0.6 to 1.3 times it, but three or four times off against films of AlN and GaN, and other entries were rougher."}, "notes": ["r is in Voigt's notation, with x along a and z along c. Symmetry gives the entries that aren't listed, and all change sign in the inverted crystal.", "Each largest value is over all polarisations of the light and directions of the field. The field's sense, which isn't given, is the one that makes r positive, and its parts' signs follow that.", "A field E changes the refractive index n by −n³rE/2.", "r²SCAN can make the gap of an oxide of Zn far too narrow and the electrons' response too large, as in our tests it made ZnO's d₃₃ three times what Zu et al. (arXiv:2304.14532) measured.", "The remaining notes are on the crystal's structure and ground state.", "The gap in r²SCAN is typically 20 to 30% too narrow, by our tests."], "caution": "The crystal's structure or ground state is in some doubt; see the notes after the results.", "structure": {"cell": {"a": 5.313, "c": 14.198}, "sites": [["Zn", "3a", 0, 0, 0], ["In", "3a", 0, 0, 0.2727], ["In", "3a", 0, 0, 0.7727], ["Ti", "3a", 0, 0, 0.4857], ["O", "9b", 0, 0.3687, 0.2114], ["O", "9b", 0.0511, 0.6822, 0.0506]], "relaxed_in": "r²SCAN", "starting_structure": "a calculated one from the Alexandria database"}, "values": {"largest_r_pm_per_V": 15.1, "largest_n3r_pm_per_V": 143, "largest_n3r_over_the_permittivity_along_the_field_pm_per_V": 5.35, "of_the_largest_r": {"light_polarised": "along c", "field": "along c", "electrons_part_pm_per_V": 0.57, "ions_part_pm_per_V": 14.5, "clamped_permittivity_along_the_field": 26.8, "vibrations_that_give_most": [{"frequency_cm-1": 95, "part_pm_per_V": 7.36, "kinetic_energy": "66% on Zn, 17% on In and 14% on O"}, {"frequency_cm-1": 215, "part_pm_per_V": 3.88, "kinetic_energy": "50% on O and 46% on In"}]}, "r_pm_per_V": {"r33": 15.1, "r13": 6.35, "r51": 2.85, "r11": -2.53, "r22": -0.41, "r41": 0.3}, "electrons_parts_pm_per_V": {"r33": 0.57, "r13": 0.44, "r51": 0.49, "r11": -0.84, "r22": 0.34, "r41": 0.0}, "ions_parts_pm_per_V": {"r33": 14.5, "r13": 5.92, "r51": 2.37, "r11": -1.69, "r22": -0.75, "r41": 0.3}, "refractive_indices_for_light_polarised": {"across c": 2.236, "along c": 2.119}}, "ground_state": {"method": "r²SCAN", "program": "dft", "energy_above_hull_meV_per_atom": 49, "magnetic_order": "none"}, "notes_on_the_results": {"notes": ["The electrons' response keeps r²SCAN's own gap, which is about 2.9 eV on its k-mesh, though a mesh can miss the band edges. The cell is clamped, as above its acoustic resonances, so the part that a piezoelectric strain adds is left out.", "The product n³r is largest for about the same light and field as r.", "The ratio of n³r to the clamped permittivity along the field is largest for about the same light and field as r.", "The remaining notes are on the crystal's structure and ground state.", "The crystal's relaxation moved far from the starting structure."]}, "run_times": {"this_property": ["r²SCAN DFPT Raman tensors and χ⁽²⁾ with their ground state (10 atoms, 3×3×3 k-mesh, 4×4×4 k-mesh for the density and further k-points of its own for the field's response): 31 s on 16 vCPUs (AMD EPYC).", "r²SCAN DFPT Γ-point phonons, permittivity and Born charges with their ground state (10 atoms, 98 k-points, further k-points of its own for the field's response): 28 s on 16 vCPUs (Intel Xeon).", "Together these used 16 vCPU-minutes."]}}